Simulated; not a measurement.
{"formula": "RbTlSiSe2S", "space_group": "C2/m", "property": "electric field gradients and quadrupole couplings", "method": {"name": "r²SCAN+rVV10", "program": "dft", "known_error": "In our tests on 74 crystals, 83 quadrupole couplings of various elements lay typically 10% from the measured ones, and within 25% four times in five, though small ones can be far off."}, "notes": ["The gradients are for atoms at rest. Vzz is the tensor's principal value of largest size. A coupling is the size of eQVzz/h, for the isotope's tabulated quadrupole moment Q (Stone, IAEA, INDC(NDS)-0833, 2021). A site's number counts its element's sites in the structure's order.", "Spin–orbit coupling is left out, which can move the gradients at and beside Tl. In our tests it moved some heavy elements' by next to nothing, and Bi's in Bi₂Se₃ by over half.", "We haven't compared a gradient at Tl with measurement, so the known error doesn't cover it.", "The remaining notes are on the crystal's structure and ground state.", "The gap in r²SCAN+rVV10 is typically 20 to 30% too narrow, by our tests."], "caution": "Some of these results are doubtful; see the notes after them.", "values": {"sites": {"Rb": {"Vzz_1e21_V_per_m2": 2.81, "asymmetry": 0.28, "Vzz_axis": "at 56° to its shortest bond (to Se)", "isotope": "87Rb", "quadrupole_coupling_size_MHz": 9.08, "highest_NQR_line_MHz": 4.6}, "Tl": {"Vzz_1e21_V_per_m2": -10.6, "asymmetry": 0.16}, "Si": {"Vzz_1e21_V_per_m2": 2.13, "asymmetry": 0.89}, "Se1": {"Vzz_1e21_V_per_m2": 24.4, "asymmetry": 0.14}, "Se2": {"Vzz_1e21_V_per_m2": 26.9, "asymmetry": 0.33}, "S": {"Vzz_1e21_V_per_m2": -11.6, "asymmetry": 0.66, "isotope": "33S", "quadrupole_coupling_size_MHz": 19.5, "highest_NQR_line_MHz": 10.4}}}, "structure": {"cell": {"a": 13.2, "b": 6.852, "c": 9.712, "beta": 125.51}, "sites": [["Rb", "4i", 0.2177, 0, 0.8311], ["Tl", "4i", 0.3964, 0, 0.6119], ["Si", "4i", 0.1094, 0, 0.1777], ["Se", "4i", 0.1024, 0, 0.4011], ["Se", "4i", 0.3027, 0, 0.244], ["S", "4g", 0, 0.236, 0]], "relaxed_in": "r²SCAN+rVV10", "starting_structure": "a calculated one from the Open Quantum Materials Database"}, "ground_state": {"method": "r²SCAN+rVV10", "program": "dft", "energy_above_hull_meV_per_atom": 0, "magnetic_order": "none"}, "notes_on_the_results": {"notes": ["Where the asymmetry is near 1, Vzz's sign and axis say little.", "The remaining notes are on the crystal's structure and ground state.", "The crystal's relaxation began in space group P-1 with 12 atoms in the primitive cell, and ended within 0.03 Å of the higher symmetry of space group C2/m."]}, "run_times": {"this_property": ["r²SCAN+rVV10 single point with electric field gradients (12 atoms, 120 k-points): 21 s on 16 vCPUs (Intel Xeon)."]}}